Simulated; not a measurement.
{"formula": "NaBa3TaO6", "space_group": "R-3c", "property": "point defect", "of": {"defect": "Ti on Ta's site"}, "method": {"name": "HSE06 supercell at one k-point, with the atoms held where r²SCAN left them after a search in PBEsol, and corrected for its size", "program": "VASP 6.6.1, with our DFT code for the band gap and the permittivities, and pydefect 0.10.1 for the correction"}, "notes": ["Charges from +3 to −2 were calculated, in a supercell of 66 atoms whose images lie 10.3 Å apart. There, at one mean-value k-point, away from Γ, VASP relaxed 20 defect structures with PBEsol, and then, with r²SCAN, the best at each charge that the defect held. A relaxation stops, often at its first step in the second functional, once it is predicted to gain under 4 meV more in the first or 8 meV in the second, and that gain is counted. One that runs out of steps may have up to 50 meV left. The size correction (after Kumagai and Oba) uses a static permittivity of 15 to 22 by axis.", "Where Ti has a partly filled d or f shell, its levels are less sure, since its structures and spins come from semilocal functionals, and a hybrid too can misplace such a shell.", "This Ti has no valence electron left to give once the defect's charge is −1, so at +1 the further holes are on the host's atoms. Only the nearest neighbours are listed, so longer bonds may be left out.", "In such a compound of Ta, HSE06's gap may be too wide as well as too narrow, and the levels' depths err with it.", "The remaining notes are on the crystal's structure and ground state.", "In a wide-gap oxide of Ti, V, Nb, Ta, Mo or W, the gap in r²SCAN is typically 0 to 15% below the measured edge of absorption, by our tests."], "structure": {"cell": {"a": 10.296, "c": 11.936}, "sites": [["Na", "6a", 0, 0, 0.25], ["Ba", "18e", 0.3513, 0, 0.25], ["Ta", "6b", 0, 0, 0], ["O", "36f", 0.0202, 0.1683, 0.4021]], "relaxed_in": "r²SCAN", "starting_structure": "a calculated one from the Materials Project"}, "values": {"host_band_gap_eV": 4.92, "stable_charges": [1, -1], "transition_levels": [{"charges": "+1/-1", "above_valence_band_eV": 1.21, "below_conduction_band_eV": 3.71}]}, "ground_state": {"method": "r²SCAN", "program": "our DFT code", "energy_above_hull_meV_per_atom": 0, "magnetic_order": "none"}, "notes_on_the_results": {"notes": ["VASP then ran HSE06 on three of the defect's structures and on the perfect cell, with the atoms held. Those are the states that were stable in r²SCAN or might become so, with any other spin that lay lowest in PBEsol but that neither of the two could hold, and the hybrid hasn't tested any other charge. The valence-band top is the perfect cell's highest level, moved by r²SCAN's step from its k-point to the true top, and the gap of 4.9 eV is HSE06's by our DFT code. These values leave out spin–orbit coupling, which hardly changes the ground state's gap.", "As the Fermi level rises through the gap, the defect's charge goes from +1 to −1. (+1/−1) lies 1.21 eV above the valence-band top and 3.71 eV below the conduction-band bottom. It takes more than one electron at once (negative U), and there the charge 0 lies 0.13 eV higher.", "Counting from the valence-band top, the study from r²SCAN's energies, in the same gap, has (+1/0) at 1.03 eV; (0/−1) at 1.18 eV.", "At a charge of −1, it has 6 O at 2.00 to 2.03 Å, where Ta had 6 O at 2.01 Å. At a charge of +1, it has 6 O at 1.85 to 2.14 Å, where Ta had 6 O at 2.01 Å, and 2 O atoms have moved 0.7 to 0.8 Å off their sites, and two O have formed a bond of 1.52 Å."], "on_the_method": {"known_error": "Only two deep acceptors' levels were checked, which were 0.06 and 0.13 eV deeper than measured."}}, "run_times": {"this_property": ["Our DFT code, r²SCAN single point (22 atoms, 32 k-points): 14 s on 4 vCPUs (Intel Xeon).", "Our DFT code, HSE06 single point with band energies (22 atoms, 3×3×3 k-mesh, bands at 1 k-point): 92 s on 16 vCPUs (Intel Xeon).", "Our DFT code, r²SCAN single point with band energies (22 atoms, 54 k-points, bands at 4 k-points): 16 s on 4 vCPUs (Intel Xeon).", "Our DFT code, r²SCAN DFPT Γ-point phonons, permittivity and Born charges with their ground state (22 atoms, 32 k-points, further k-points of its own for the field's response): 48 s on 16 vCPUs (AMD EPYC).", "pydefect, finite-size charge corrections, 21 runs: 1 to 6 s each on 4 vCPUs, summing to 55 s.", "Its runs, timed or not, include those on the perfect crystal, and the semilocal search for the defect's structures."]}}